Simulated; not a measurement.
{"material": "Nb₂AlC on c-BN(001)", "family": "contacts to nitride semiconductors", "design": {"semiconductor": "c-BN", "face": "(001)", "contact": "Nb2AlC"}, "name": "Nb₂AlC on c-BN(001)", "semiconductor": "c-BN", "semiconductor_face": "(001)", "contact": "Nb2AlC", "contact_structure": "MAX phase", "contact_space_group": "P6_3/mmc", "spin": "none, so any magnetic order is left out", "terminating_element": null, "segregated_element": null, "method": "Periodic cells of alternating semiconductor and contact, each with two interfaces and its own orientation of the contact, which takes the strain. The learned potential PET-MAD chose each cell's endings and arrangement. Our DFT code then relaxed all but the semiconductor's middle in r²SCAN (PAW, 480 eV). A barrier joins r²SCAN's Fermi level to the bulk's HSE06 band edges through the electrostatic potential in that middle, with spin–orbit coupling in the valence edge. It and the interface energy are means of the cell's two interfaces. The interface energy is against the bulk semiconductor and the strained contact, whose strain energy is the learned potential's, at the chemical potentials given, which are in the middle of any range that is left free, and against the pure element for any added atoms. That with no reservoir has each cell at the potentials that favour it least, of those that the two crystals allow. A relaxation has settled once its forces are under 0.12 eV/Å and the next step promises under 0.03 eV, or once they are under 0.35 eV/Å and two steps have gained under 0.03 eV.", "check_against_measurements": {"summary": "This method failed its comparison with measurements on such contacts. Against published electron barriers of 13 contacts on GaN and AlN, it was 1.16 eV off (root mean square), though studies of n-type and p-type layers differ by more than that among themselves. Within one study, the difference between two contacts was 1.00 eV off, which is worse than the 0.42 eV of predicting none. AlGaN₂, BN, most compounds and interface energies are unchecked. That comparison came before the search was made to favour stoichiometric faces, and a rerun of most of its cases was still worse than predicting none. The calculated gaps of GaN and AlN are 3.15 and 5.61 eV, against a measured 3.43 (Liu et al., MRS Proceedings) and 6.02 (Physical Review B 82, 075208, 2010). So these values are this method's, and aren't known to be a real contact's.", "properties": {}}, "notes": ["with one cell, the barrier is that of the arrangement found, and another search could give a different one", "every interface is clean and at 0 K; the search lets the outer 3 to 4 Å of each crystal mix, which for a reactive metal can take up most or all of the contact, as that may be only 11 Å thick", "the search is short and can miss the lowest arrangement, and the barriers have no image lowering or band bending", "the k-mesh is shifted to leave out the zone's centre, so states at a band's very edge aren't sampled; a negative barrier means that the Fermi level lies in the band, and its size is rough", "VASP supplied the band edges' small steps from the k-mesh to the true extrema, and the spin–orbit shift", "in choosing the cells, any more or less N than a stoichiometric face has was priced at whichever end of the semiconductor's range of chemical potentials favours it least"], "electron_barrier_eV": 2.0, "hole_barrier_eV": 3.78, "hse06_band_gap_eV": 5.78, "interface_energy_J_per_m2": 2.65, "interface_energy_with_no_reservoir_J_per_m2": 4.31, "values_are": "means over the cells", "cells_without_a_result": 0, "barrier_standard_error_eV": 1.11, "barrier_standard_error_is": "from the difference between a cell's two interfaces", "chemical_potentials_against_the_elements_eV": {"B": -1.32, "N": -1.32, "Nb": -0.42, "Al": -0.83, "C": -0.83}, "cells": [{"contact_face": "(0001)", "contact_strains_percent": [-1.3, -5.0], "area_angstrom2": 39.2, "formula": "C15Al10B54N57Nb30", "electron_barrier_eV": 2.0, "hole_barrier_eV": 3.78, "interface_energy_J_per_m2": 2.65, "rough_electron_barriers_at_the_semiconductors_upper_and_lower_faces_from_the_field_in_its_middle_eV": [0.89, 3.12], "k_mesh": [6, 4, 1], "largest_force_eV_per_angstrom": 0.345, "relaxation_settled": true, "thickest_mixed_layer_angstrom": 0.0, "contact_atoms": 55, "contact_atoms_over_3.6_angstrom_from_the_semiconductors": 35, "structure_from_the_learned_potential": {"lattice_angstrom": [[-5.11, 0.0, 0.0], [-2.555, -7.665, 0.0], [-1.082, -3.063, 36.347]], "species": ["Nb", "Nb", "Nb", "Nb", "Nb", "C", "C", "C", "C", "C", "Nb", "Nb", "Nb", "Nb", "Nb", "N", "N", "N", "N", "B", "B", "B", "B", "B", "B", "N", "N", "N", "N", "N", "N", "B", "B", "B", "B", "B", "B", "N", "N", "N", "N", "N", "N", "B", "B", "B", "B", "B", "B", "N", "N", "N", "N", "N", "N", "B", "B", "B", "B", "B", "B", "N", "N", "N", "N", "N", "N", "B", "B", "B", "B", "B", "B", "N", "N", "N", "N", "N", "N", "B", "B", "B", "B", "B", "B", "N", "N", "N", "N", "N", "N", "B", "B", "B", "B", "B", "B", "N", "N", "N", "N", "N", "N", "B", "B", "B", "B", "B", "B", "N", "N", "N", "N", "N", "N", "B", "B", "B", "B", "B", "B", "N", "N", "N", "N", "N", "Nb", "Nb", "Nb", "Nb", "Nb", "C", "C", "C", "C", "C", "Nb", "Nb", "Nb", "Nb", "Nb", "Al", "Al", "Al", "Al", "Al", "Nb", "Nb", "Nb", "Nb", "Nb", "C", "C", "C", "C", "C", "Nb", "Nb", "Nb", "Nb", "Nb", "Al", "Al", "Al", "Al", "Al"], "cartesian_positions_angstrom": [[-5.747, -7.665, -12.278], [-0.635, -1.55, -12.218], [-3.189, -6.116, -12.218], [-5.733, -4.6, -12.191], [-3.178, -3.065, -12.189], [-4.07, -7.664, -11.007], [-1.444, -3.053, -10.893], [-4.012, -1.555, -10.889], [-3.999, -4.612, -10.892], [-6.567, -6.108, -10.89], [-4.861, 0.001, -9.794], [-2.266, -1.487, -9.593], [-4.823, -6.172, -9.594], [-2.266, -4.544, -9.557], [-4.822, -3.118, -9.557], [-3.815, -7.655, -8.173], [-3.721, -0.0, -8.12], [-1.357, -2.756, -8.121], [-3.908, -4.904, -8.124], [-5.082, 0.004, -7.272], [-2.504, 0.004, -7.254], [-5.256, -2.594, -7.2], [-2.702, -5.066, -7.197], [-4.966, -5.07, -7.13], [-2.414, -2.59, -7.126], [-2.553, -6.366, -6.364], [-5.109, -1.296, -6.36], [-5.096, -6.369, -6.324], [-2.54, -1.29, -6.322], [-5.15, -3.832, -6.286], [-2.593, -3.829, -6.284], [-6.388, -6.377, -5.426], [-3.83, -1.288, -5.424], [-3.824, -6.384, -5.4], [-1.27, -1.274, -5.395], [-3.849, -3.823, -5.364], [-1.297, -3.841, -5.364], [-3.836, 0.001, -4.545], [-1.269, 0.002, -4.525], [-1.274, -2.552, -4.504], [-3.838, -2.547, -4.505], [-3.832, -5.111, -4.501], [-6.392, -5.118, -4.506], [-5.11, -5.112, -3.595], [-5.11, -2.553, -3.592], [-2.555, -5.112, -3.594], [-2.554, -2.551, -3.595], [-2.558, -0.0, -3.62], [0.007, 0.001, -3.615], [-5.11, -3.832, -2.71], [-5.11, -1.278, -2.71], [-2.555, -3.832, -2.71], [-2.555, -1.278, -2.71], [-5.11, -6.387, -2.71], [-2.555, -6.387, -2.71], [-3.832, -6.387, -1.807], [-3.832, -3.832, -1.807], [-6.387, -6.387, -1.807], [-1.278, -3.832, -1.807], [-1.278, -1.278, -1.807], [-3.832, -1.278, -1.807], [-3.832, -5.11, -0.903], [-3.832, -2.555, -0.903], [-6.387, -5.11, -0.903], [-1.278, -2.555, -0.903], [-1.278, 0.0, -0.903], [-3.832, 0.0, -0.903], [0.0, 0.0, 0.0], [-2.555, -5.11, 0.0], [-2.555, 0.0, 0.0], [-5.11, -5.11, 0.0], [-5.11, -2.555, 0.0], [-2.555, -2.555, 0.0], [-2.555, -6.387, 0.903], [-2.555, -3.832, 0.903], [-5.11, -6.387, 0.903], [-5.11, -3.832, 0.903], [-5.11, -1.278, 0.903], [-2.555, -1.278, 0.903], [-3.832, -1.278, 1.807], [-6.387, -6.387, 1.807], [-1.278, -1.278, 1.807], [-3.832, -6.387, 1.807], [-3.832, -3.832, 1.807], [-1.278, -3.832, 1.807], [-3.832, 0.0, 2.71], [-6.387, -5.11, 2.71], [-1.278, 0.0, 2.71], [-3.832, -5.11, 2.71], [-3.832, -2.555, 2.71], [-1.278, -2.555, 2.71], [-2.554, -2.552, 3.589], [-2.554, -0.004, 3.588], [-5.11, -2.552, 3.592], [-0.0, 0.004, 3.589], [-2.555, -5.108, 3.591], [-5.109, -5.112, 3.593], [-2.553, -1.279, 4.515], [-5.11, -6.393, 4.516], [-5.108, -1.272, 4.511], [-2.554, -6.387, 4.511], [-2.551, -3.827, 4.52], [-5.107, -3.834, 4.518], [-3.83, -1.258, 5.377], [-1.277, -1.265, 5.378], [-6.388, -6.408, 5.381], [-3.831, -6.406, 5.38], [-6.381, -3.839, 5.383], [-3.829, -3.831, 5.383], [-3.836, -0.002, 6.327], [-1.277, -0.004, 6.327], [-3.829, -2.545, 6.334], [-1.262, -2.568, 6.338], [-6.389, -5.122, 6.337], [-3.822, -5.103, 6.34], [-5.103, -2.302, 7.143], [-2.56, -0.004, 7.134], [-2.553, -5.364, 7.142], [-2.546, -2.696, 7.153], [-5.106, -4.983, 7.156], [-2.566, -7.667, 7.295], [-5.155, -1.328, 8.188], [-2.599, -6.34, 8.186], [-2.571, -3.123, 8.456], [-5.128, -4.538, 8.454], [-2.585, -0.002, 8.512], [-4.263, -6.144, 9.794], [-1.708, -1.523, 9.795], [-1.693, -4.583, 9.805], [-4.246, -3.082, 9.806], [-4.244, -0.001, 9.818], [-2.554, -6.129, 11.102], [-5.108, -1.539, 11.103], [-5.109, -4.602, 11.125], [-2.553, -3.066, 11.126], [-2.549, -0.002, 11.135], [-3.392, -4.605, 12.411], [-0.829, -0.002, 12.412], [-5.946, -3.064, 12.412], [-5.95, -6.133, 12.416], [-3.395, -1.535, 12.416], [-4.23, -3.07, 14.698], [-1.674, -1.535, 14.698], [-4.228, -0.002, 14.701], [-4.228, -6.134, 14.698], [-1.675, -4.598, 14.698], [-5.949, -3.062, 16.988], [-3.394, -1.53, 16.987], [-3.394, -7.662, 16.985], [-5.948, -6.128, 16.985], [-3.394, -4.594, 16.987], [-5.108, -4.594, 18.271], [-2.554, -3.061, 18.272], [-5.108, -1.529, 18.27], [-5.108, -7.66, 18.267], [-2.553, -6.128, 18.267], [-4.266, -3.06, 19.552], [-1.71, -1.524, 19.548], [-6.82, -7.657, 19.548], [-4.265, -6.127, 19.548], [-1.71, -4.595, 19.548], [-5.999, -3.061, 21.825], [-3.426, -1.509, 21.833], [-3.415, -7.651, 21.846], [-5.97, -6.135, 21.846], [-3.426, -4.613, 21.833]]}, "structure_relaxed_in_r2scan": {"lattice_angstrom": [[-5.11, 0.0, 0.0], [-2.555, -7.665, 0.0], [-1.149, -3.065, 36.379]], "species": ["Nb", "Nb", "Nb", "Nb", "Nb", "C", "C", "C", "C", "C", "Nb", "Nb", "Nb", "Nb", "Nb", "N", "N", "N", "N", "B", "B", "B", "B", "B", "B", "N", "N", "N", "N", "N", "N", "B", "B", "B", "B", "B", "B", "N", "N", "N", "N", "N", "N", "B", "B", "B", "B", "B", "B", "N", "N", "N", "N", "N", "N", "B", "B", "B", "B", "B", "B", "N", "N", "N", "N", "N", "N", "B", "B", "B", "B", "B", "B", "N", "N", "N", "N", "N", "N", "B", "B", "B", "B", "B", "B", "N", "N", "N", "N", "N", "N", "B", "B", "B", "B", "B", "B", "N", "N", "N", "N", "N", "N", "B", "B", "B", "B", "B", "B", "N", "N", "N", "N", "N", "N", "B", "B", "B", "B", "B", "B", "N", "N", "N", "N", "N", "Nb", "Nb", "Nb", "Nb", "Nb", "C", "C", "C", "C", "C", "Nb", "Nb", "Nb", "Nb", "Nb", "Al", "Al", "Al", "Al", "Al", "Nb", "Nb", "Nb", "Nb", "Nb", "C", "C", "C", "C", "C", "Nb", "Nb", "Nb", "Nb", "Nb", "Al", "Al", "Al", "Al", "Al"], "cartesian_positions_angstrom": [[-5.658, -7.662, -12.283], [-0.52, -1.547, -12.245], [-3.078, -6.115, -12.251], [-5.637, -4.594, -12.2], [-3.082, -3.07, -12.2], [-3.942, -7.662, -11.043], [-1.318, -3.047, -10.904], [-3.888, -1.556, -10.896], [-3.873, -4.613, -10.9], [-6.443, -6.104, -10.895], [-4.74, 0.004, -9.795], [-2.116, -1.507, -9.642], [-4.666, -6.149, -9.641], [-2.094, -4.519, -9.505], [-4.652, -3.137, -9.503], [-3.821, -7.664, -8.189], [-3.77, -0.001, -8.073], [-1.297, -2.76, -8.12], [-3.848, -4.906, -8.12], [-5.092, -0.002, -7.278], [-2.519, -0.001, -7.276], [-5.181, -2.59, -7.196], [-2.628, -5.075, -7.192], [-5.039, -5.068, -7.194], [-2.486, -2.597, -7.196], [-2.557, -6.371, -6.348], [-5.112, -1.296, -6.346], [-5.093, -6.366, -6.333], [-2.539, -1.299, -6.333], [-5.133, -3.836, -6.284], [-2.583, -3.828, -6.284], [-6.384, -6.377, -5.451], [-3.829, -1.278, -5.45], [-3.825, -6.384, -5.432], [-1.272, -1.288, -5.431], [-3.846, -3.83, -5.391], [-1.291, -3.836, -5.396], [-3.832, 0.006, -4.532], [-1.278, -0.003, -4.526], [-1.272, -2.557, -4.503], [-3.83, -2.547, -4.512], [-3.826, -5.114, -4.505], [-6.386, -5.114, -4.508], [-5.104, -5.114, -3.616], [-5.104, -2.551, -3.616], [-2.551, -5.114, -3.615], [-2.551, -2.551, -3.616], [-2.555, -0.0, -3.628], [-0.0, 0.0, -3.628], [-5.11, -3.832, -2.71], [-5.11, -1.278, -2.71], [-2.555, -3.832, -2.71], [-2.555, -1.278, -2.71], [-5.11, -6.387, -2.71], [-2.555, -6.387, -2.71], [-3.832, -6.387, -1.807], [-3.832, -3.832, -1.807], [-6.387, -6.387, -1.807], [-1.278, -3.832, -1.807], [-1.278, -1.278, -1.807], [-3.832, -1.278, -1.807], [-3.832, -5.11, -0.903], [-3.832, -2.555, -0.903], [-6.387, -5.11, -0.903], [-1.278, -2.555, -0.903], [-1.278, 0.0, -0.903], [-3.832, 0.0, -0.903], [0.0, 0.0, 0.0], [-2.555, -5.11, 0.0], [-2.555, 0.0, 0.0], [-5.11, -5.11, 0.0], [-5.11, -2.555, 0.0], [-2.555, -2.555, 0.0], [-2.555, -6.387, 0.903], [-2.555, -3.832, 0.903], [-5.11, -6.387, 0.903], [-5.11, -3.832, 0.903], [-5.11, -1.278, 0.903], [-2.555, -1.278, 0.903], [-3.832, -1.278, 1.807], [-6.387, -6.387, 1.807], [-1.278, -1.278, 1.807], [-3.832, -6.387, 1.807], [-3.832, -3.832, 1.807], [-1.278, -3.832, 1.807], [-3.832, 0.0, 2.71], [-6.387, -5.11, 2.71], [-1.278, 0.0, 2.71], [-3.832, -5.11, 2.71], [-3.832, -2.555, 2.71], [-1.278, -2.555, 2.71], [-2.555, -2.55, 3.605], [-2.554, -0.001, 3.606], [-5.111, -2.559, 3.606], [-0.002, -0.012, 3.606], [-2.556, -5.11, 3.607], [-5.109, -5.104, 3.607], [-2.555, -1.278, 4.521], [-5.11, -6.383, 4.514], [-5.116, -1.287, 4.522], [-2.555, -6.394, 4.506], [-2.553, -3.826, 4.518], [-5.108, -3.833, 4.529], [-3.835, -1.256, 5.411], [-1.283, -1.266, 5.418], [-6.39, -6.404, 5.403], [-3.832, -6.408, 5.404], [-6.388, -3.838, 5.415], [-3.826, -3.836, 5.416], [-3.844, 0.007, 6.328], [-1.29, 0.001, 6.333], [-3.831, -2.544, 6.327], [-1.269, -2.569, 6.345], [-6.384, -5.126, 6.335], [-3.823, -5.111, 6.339], [-5.098, -2.337, 7.172], [-2.569, -0.003, 7.162], [-2.548, -5.34, 7.17], [-2.553, -2.666, 7.178], [-5.102, -5.008, 7.177], [-2.572, -7.671, 7.332], [-5.141, -1.333, 8.18], [-2.59, -6.343, 8.18], [-2.58, -3.146, 8.457], [-5.134, -4.55, 8.463], [-2.59, -0.016, 8.531], [-4.216, -6.167, 9.791], [-1.66, -1.54, 9.792], [-1.658, -4.588, 9.841], [-4.218, -3.111, 9.838], [-4.221, -0.014, 9.856], [-2.506, -6.132, 11.124], [-5.059, -1.546, 11.121], [-5.056, -4.612, 11.153], [-2.507, -3.067, 11.158], [-2.506, -0.008, 11.154], [-3.336, -4.604, 12.453], [-0.78, 0.003, 12.443], [-5.892, -3.052, 12.453], [-5.896, -6.126, 12.451], [-3.34, -1.532, 12.451], [-4.152, -3.066, 14.727], [-1.598, -1.533, 14.725], [-4.156, 0.0, 14.727], [-4.153, -6.137, 14.725], [-1.597, -4.599, 14.726], [-5.894, -3.067, 17.0], [-3.339, -1.535, 17.0], [-3.339, -7.666, 17.0], [-5.894, -6.132, 17.0], [-3.34, -4.598, 17.0], [-5.062, -4.596, 18.292], [-2.508, -3.064, 18.293], [-5.062, -1.531, 18.293], [-5.062, -7.663, 18.289], [-2.508, -6.13, 18.289], [-4.23, -3.062, 19.585], [-1.677, -1.528, 19.58], [-6.786, -7.659, 19.578], [-4.232, -6.128, 19.578], [-1.677, -4.596, 19.579], [-5.991, -3.063, 21.844], [-3.417, -1.51, 21.861], [-3.397, -7.651, 21.866], [-5.953, -6.139, 21.866], [-3.416, -4.613, 21.86]]}}], "notes_on_the_results": {"notes": ["the search could add or remove atoms at the chemical potentials given, as if from a reservoir, and the interface energy includes what that gained; had the two crystals been their only source, with pure elements left over, the same cells would give 4.31 J/m², or less if those elements reacted in turn"]}, "run_times": ["structure search with the learned potential PET-MAD, 2 runs (166 to 239 atoms): 1,132 to 1,395 s each on 16 vCPUs (AMD EPYC).", "r²SCAN relaxation in our DFT code (166 atoms): 429 s on 16 vCPUs (AMD EPYC).", "r²SCAN single point in our DFT code (166 atoms): 784 s on 16 vCPUs (Intel Xeon)."]}